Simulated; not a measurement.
{"fragment": "CH2CHCH2", "formula": "C3H5", "covered_by": "Si*, 12 in the cell, or 11.5 a nm²", "face": "δ-Ni₂Si(100)", "about": "Part of a network of reactions for the thermal atomic layer deposition of Ni2Si on itself. The slab was cut from the crystal at rev-vdW-DF2's lattice (a = 5.016, b = 3.715, c = 7.040 Å), and is 6.9 Å thick, with its lowest 44% of atoms held and Ni outermost. In rev-vdW-DF2 it had the lowest surface energy, by only 1 to 3%, of 57 endings of 9 low-index faces that aren't polar, each in its smallest cell, at chemical potentials midway between those of the film's equilibria with its two neighbouring solids. In rev-vdW-DF2's tests of this slab with Cl, CO and an adatom, a finer k-mesh than the energies' moved an energy of adsorption by up to 0.007 eV (0.5%), a wider cell (where the site was the same) by 0.009 eV (0.7%), and more held layers by 0.07 eV (5.0%), where the percentages are of those energies' mean size. The film is taken to be this form of the crystal, though it may grow in another, or be amorphous.", "method": "Plane-wave PAW DFT in our DFT code. rev-vdW-DF2 made the structures and vibrations, from starts that learned potentials proposed, and r²SCAN+rVV10, optB88-vdW and RPBE are single points on those structures. optB88-vdW is close kin to rev-vdW-DF2, so their agreement shows little. RPBE has no dispersion, so it binds large fragments too weakly, to the slab and to each other. A star marks what is adsorbed. Energies are electronic, with no zero-point energy unless they say so. PET-MAD ran with D3 dispersion. The slab is Ni48Si24, with its lowest 32 atoms held, in a cell of 1.05 nm² by 25 Å, with a dipole correction. Its k-mesh is 2×2 shifted for structures and 3×3 for energies, which are extrapolated from a Gaussian smearing of 0.2 eV. Each energy had a search for lower electronic states. rev-vdW-DF2's also tested for a magnet, and the other methods have spin only where it found one. In a bond or a structure the slab's atoms are marked (s) and the layer's (l), and z is from the slab's highest atom under the layer alone. Atoms count as bonded within 1.22 times the sum of their covalent radii plus 0.1 Å, and hollows of different stacking aren't told apart. Wavenumbers are with the slab held still, so by the reduced mass the stretch of a bond to one of its atoms is too low, by up to about half where that atom is much the lighter. The layer is held still too, so the stretch of a heavy atom's bond to one of its light atoms can be several times too low. The layer serves as the surface. Its atoms stay near their places in the lowest arrangement found in which all touch the slab, and none of the slab's moves by over about 1.8 Å. Each energy is taken against that layer alone. Whatever the equation names is added to the whole layer. Whether such a layer would form, or last at a process's temperature, isn't tested here.", "the_layer_alone_in_rev-vdW-DF2": {"copies_by_their_bonds": {"Si to 3 Ni and 2 Si": 4, "Si to 3 Ni and 3 Si": 2, "Si to 2 Ni": 2, "Si to 3 Ni and 1 Si": 1, "Si to 3 Ni": 1, "Si to 4 Ni and 1 Si": 1, "Si to 1 Ni": 1}, "contacts_of_bonding_length_between_copies": {"Si–Si": 13}}, "known_errors": ["Against 9 binding energies of H, O and small molecules on Ru, Rh and Ir, derived from measurements, the mean absolute error was 0.33 eV (29% of the mean size) in rev-vdW-DF2, 0.49 (43%) in r²SCAN+rVV10, 0.33 (29%) in optB88-vdW and 0.29 (25%) in RPBE. In rev-vdW-DF2, all of them were too strong. RPBE's error is mostly that of NH₃ and two alkanes, which it binds too weakly or not at all. In rev-vdW-DF2, 7 differences between them of over 0.2 eV (0.61 on average) were 25% off, and 100% had the right sign. So rev-vdW-DF2 missed our pass mark (0.2 eV and 25%, with differences under 50% off and 85% right in sign). Trends between faces are barely tested. No measured case had a halogen, a precursor or a large ligand, or was on Mo or a compound.", "That check is of clean faces. Among spectators only two values were checked, water's binding among O on Ru and CO's barrier to burning among O on Rh (with 0.44 of a layer, against the measured 0.5), and the mean absolute error was 0.18 eV (20% of the mean size) in rev-vdW-DF2, 0.33 (37%) in r²SCAN+rVV10, 0.18 (21%) in optB88-vdW and 0.27 (30%) in RPBE. These are too few for a pass.", "A lower arrangement may exist. A fragment that is no step's reactant has seldom had such a start.", "Of 161 random states and tops on covered faces, a search twice as long from another seed found one lower by over 0.1 eV for 29 (18%), by 1.12 eV at most, and only a higher one for 25. It found one for 1 of the 2 that had none.", "In 14 random cases with no spin in the narrower cells, VASP's r²SCAN+rVV10 gave the saddles' heights over their two ends within 0.008 eV of this program's on average (1.0% of their mean size), and 0.04 eV at worst."], "search": "The learned potential PET-MAD relaxed 112 starts, and then 64 changes to the lowest. Another learned potential relaxed the lowest again, with more starts. DFT relaxed 4 of the proposed structures.", "reaction": "3 CH4(g) → CH2CHCH2* + 3.5 H2(g)", "its_energy_eV": {"covered": {"rev-vdW-DF2": 1.38, "r²SCAN+rVV10": 1.7, "optB88-vdW": 1.27, "RPBE": 2.49, "range": "1.22 eV, 71% of their mean size (0.43 eV without RPBE)", "signs": "agree"}, "clean": {"rev-vdW-DF2": 1.94, "r²SCAN+rVV10": 2.17, "optB88-vdW": 1.95, "RPBE": 2.94}}, "rise_from_the_clean_face_eV": {"rev-vdW-DF2": -0.56, "r²SCAN+rVV10": -0.47, "optB88-vdW": -0.68, "RPBE": -0.45, "range": "0.23 eV, 43% of their mean size (0.21 eV without RPBE)", "signs": "agree"}, "in_rev-vdW-DF2": {"bonded": "C to 1 Si (×3)", "bonded_on_the_clean_face": "C to 1 Ni (×3)", "bonds_to_the_slab_Å": {"C1–Si(l)": [1.95], "C4–Si(l)": [1.94], "C6–Si(l)": [1.95]}, "own_bonds_Å": {"C1–H2": 1.1, "C1–H3": 1.1, "C1–C4": 1.55, "C4–H5": 1.1, "C4–C6": 1.55, "C6–H7": 1.1, "C6–H8": 1.1}, "bader_charge_e": -1.71, "bader_charges_e": {"C1": -0.59, "H2": 0.01, "H3": 0.02, "C4": -0.57, "H5": 0.01, "C6": -0.61, "H7": 0.01, "H8": 0.02}, "work_function_eV": {"the_layer_alone": 4.77, "with_it": 4.43}, "structure_Å": "C1 0.00 0.00 2.67; H2 -0.04 -0.98 3.17; H3 -0.68 0.68 3.22; C4 1.46 0.53 2.75; H5 1.84 0.26 3.75; C6 1.65 2.06 2.58; H7 2.50 2.38 3.21; H8 0.76 2.61 2.95; Si(l) -0.76 -0.34 0.90; Si(l) 2.54 -0.40 1.44; Si(l) 2.09 2.80 0.83"}, "doubts": ["Some of these results are doubtful; see the notes after them."], "notes_on_the_results": {"doubts": ["CH2CHCH2* moves an atom of the slab or the layer by 1.25 Å, so it doesn't simply lie on the face as that was cut."]}, "run_times": ["a search for a fragment's layers with the learned potential PET-MAD (97 atoms): 3,870 s on 16 vCPUs (AMD EPYC).", "anneals by molecular dynamics, and relaxations with a learned potential, and not DFT (84 atoms): 68 s on one shared H100.", "relaxations with a learned potential, and not DFT, 2 runs (84 to 92 atoms): 1 to 17 s each on one shared H100.", "rev-vdW-DF2 relaxation of a slab in our DFT code, 9 runs (84 to 92 atoms): 67 to 208 s each on 16 vCPUs (AMD EPYC, Intel Xeon).", "rev-vdW-DF2 single point on a slab in our DFT code, with a search for lower electronic states, 4 runs (84 to 92 atoms): 57 to 593 s each on 16 vCPUs (AMD EPYC, Intel Xeon).", "a search for a fragment's poses with the learned potential PET-MAD (92 atoms): 565 s on 16 vCPUs (Intel Xeon).", "r²SCAN+rVV10 single point on a slab in our DFT code, with a search for lower electronic states, 2 runs (84 to 92 atoms): 215 to 315 s each on 16 vCPUs (AMD EPYC, Intel Xeon).", "optB88-vdW single point on a slab in our DFT code, with a search for lower electronic states, 2 runs (84 to 92 atoms): 64 to 129 s each on 16 vCPUs (Intel Xeon).", "RPBE single point on a slab in our DFT code, with a search for lower electronic states, 2 runs (84 to 92 atoms): 39 to 62 s each on 16 vCPUs (AMD EPYC).", "rev-vdW-DF2 force constants of an adsorbate by finite differences in our DFT code, 2 runs (92 atoms): 385 to 396 s each on 16 vCPUs (AMD EPYC)."]}